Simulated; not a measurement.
{"series": "adsorption of a growth species, as the crystal changes (reaction: AlCH₃(g) → AlCH₃*; face: (000-1); cover: H; with one top atom in four uncovered)", "what_changes": "the crystal", "about": "These values are gathered from the members' own records, and the series may have further members that aren't given here. A pair of members is compared in the methods that have both. The methods disagree on it if two put it in opposite orders, each by more than any stated margin, and it's otherwise too close to tell if one is within that margin. Signs are counted likewise. A percentage is null where the mean size is within the margin. Agreement between methods doesn't show that they're right.", "quantities": [{"quantity": "the adsorption energy, in eV", "methods_and_checks": ["Plane-wave PAW DFT on slabs in the DFT code, with no zero-point terms. A learned potential proposed the structures, r²SCAN+rVV10 converged them, and any other method is a single point on those. This sort of step hasn't been checked against measurements. Where 17 of our saddles' energies from the gas were set against experiments, mostly for small molecules on silicon and metals, r²SCAN+rVV10 was off by 0.38 eV on average (70% of their mean size), and too low in 16. On the same structures the error was 0.30 eV (55%) in rev-vdW-DF2, 0.28 eV (51%) in RPBE. RPBE has no dispersion term, so can put a state that dispersion binds, as it does a large adsorbed molecule, far too high. The methods' agreement is therefore also counted without it."], "members": [{"member": "GaN", "r²SCAN+rVV10": -1.79, "HSE06-D3(BJ)": -1.85, "rev-vdW-DF2": -1.55, "RPBE": -0.91, "ωB97M-V": -1.61}, {"member": "InN", "note": "Its own record lists a doubt. It opens a bond of the surface's as it binds. The program warned of one of its states in HSE06-D3(BJ).", "r²SCAN+rVV10": -2.62, "HSE06-D3(BJ)": -2.3, "rev-vdW-DF2": -2.52, "RPBE": -2.02}], "agreement": {"margin": 0.03, "all methods but RPBE": {"on_each_member's_sign": {"agree": 2, "disagree": 0}, "on_each_pair's_order": {"agree": 1, "disagree": 0}}, "all methods": {"on_each_member's_sign": {"agree": 2, "disagree": 0}, "on_each_pair's_order": {"agree": 1, "disagree": 0}}, "HSE06-D3(BJ) against r²SCAN+rVV10": {"on_each_member's_sign": {"agree": 2, "disagree": 0}, "on_each_pair's_order": {"agree": 1, "disagree": 0}, "mean_difference": 0.13, "mean_absolute_difference_as_percent_of_the_mean_size": 8.6, "mean_absolute_difference_in_changes_between_members_as_percent_of_their_mean_size": 45.8}, "rev-vdW-DF2 against r²SCAN+rVV10": {"on_each_member's_sign": {"agree": 2, "disagree": 0}, "on_each_pair's_order": {"agree": 1, "disagree": 0}, "mean_difference": 0.17, "mean_absolute_difference_as_percent_of_the_mean_size": 7.7, "mean_absolute_difference_in_changes_between_members_as_percent_of_their_mean_size": 16.9}, "RPBE against r²SCAN+rVV10": {"on_each_member's_sign": {"agree": 2, "disagree": 0}, "on_each_pair's_order": {"agree": 1, "disagree": 0}, "mean_difference": 0.74, "mean_absolute_difference_as_percent_of_the_mean_size": 33.6, "mean_absolute_difference_in_changes_between_members_as_percent_of_their_mean_size": 33.7}}}]}